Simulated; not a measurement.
{"formula": "BaV10S16", "space_group": "P-1", "property": "magnetic moments under pressure", "method": {"name": "r²SCAN, from cells of slightly less and more volume with the shape and atoms relaxed, at 0 K", "program": "dft", "known_error": "In our tests of r²SCAN on three strongly magnetic metals, the net moment's fall with pressure was within 12% of the measured one in two of them, but three times too small in YFe₂, and in 29 crystals whose d ln m/d ln V was 1 or more, another meta-GGA found no magnetic order in half, and typically differed by a factor of two in the rest."}, "notes": ["r²SCAN can give V, Cr or Mn moments that are too large, or that the real metal lacks, and may then make it far too soft. In one test, on ten metals in which a third or more of the atoms were of those elements and had at least 1 μB, three bulk moduli were 24 to 43% below the measured ones, and the rest within 18%.", "The remaining notes are on the crystal's structure and ground state.", "r²SCAN can give a metal moments that are too large, or that the real one lacks, and can choose the wrong order.", "r²SCAN's large moments on V made several metals' volumes over 5% too large in our tests."], "caution": "The crystal's structure or ground state is in some doubt; see the notes after the results.", "structure": {"cell": {"a": 6.895, "b": 9.029, "c": 9.213, "alpha": 99.39, "beta": 112.05, "gamma": 100.11}, "sites": [["Ba", "1a", 0, 0, 0], ["V", "1b", 0, 0, 0.5], ["V", "1f", 0.5, 0, 0.5], ["V", "2i", 0.0331, 0.4269, 0.8503], ["V", "2i", 0.1769, 0.6928, 0.5186], ["V", "2i", 0.3253, 0.3028, 0.4818], ["V", "2i", 0.4686, 0.5797, 0.1493], ["S", "2i", 0.0505, 0.8336, 0.6839], ["S", "2i", 0.1277, 0.8479, 0.3337], ["S", "2i", 0.169, 0.6751, 0.01], ["S", "2i", 0.1988, 0.477, 0.6584], ["S", "2i", 0.2995, 0.5222, 0.3434], ["S", "2i", 0.3296, 0.3281, -0.0077], ["S", "2i", 0.3726, 0.1515, 0.6652], ["S", "2i", 0.4508, 0.1667, 0.3147]], "relaxed_in": "r²SCAN", "starting_structure": "a calculated one from the Materials Project"}, "values": {"log_moment_slope_with_log_volume": 0.48, "hydrostatic_bulk_modulus_GPa": 61.6}, "ground_state": {"method": "r²SCAN", "program": "dft", "energy_above_hull_meV_per_atom": 4, "magnetic_order": "ferrimagnetic", "kind_of_order_is_decided_in_this_method": false}, "notes_on_the_results": {"notes": ["With 2% less and more volume (steps of 0.02 in ln V), and the shape and atoms relaxed, in the same magnetic order, the pressure changes by +1.29 and −1.18 GPa, which is a bulk modulus of 61.6 GPa. Each 1% of volume changes a by 0.31%, b by 0.35% and c by 0.37%, and the angles too.", "The integral of the spin density's size, which is 0.78 μB per atom, changes by −1.01% when squeezed and by +0.91% when stretched, so d ln m/d ln V is 0.48. The net moment changes by −0.082 and +0.069 μB per formula unit.", "The remaining notes are on the crystal's structure and ground state.", "The magnetic order is undecided, since the lowest states are too close to rank with confidence.", "Against the structure on which the magnetic orders were first compared, the lowest one's relaxation strains the crystal by up to 2.4% and shifts atoms by up to 0.12 Å.", "The ground state's bands, in r²SCAN, touch or overlap only slightly, and that functional can close a real gap."]}, "run_times": {"this_property": ["r²SCAN relaxation in a fixed cell, 9 runs (27 atoms, 210 k-points, spin-polarised): from 3.9 min (3 steps) to 7.7 min (5 steps) on 16 vCPUs (AMD EPYC), summing to 53 min."]}}